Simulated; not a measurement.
{"formula": "ZrTiCo2Sb2", "space_group": "Pm", "property": "Bader charges", "method": {"name": "r²SCAN, with Bader's analysis of the density", "program": "our DFT code", "known_error": "In our tests on over 100 crystals, our DFT code's and VASP's mean charges of an element differed by 0.01 e in the median, and by about 0.3 e at most, in perchlorates, where our DFT code's match a calculation with all the electrons."}, "notes": ["Sites are numbered by element in the order of the structure's list, and are given only where an element's atoms differ by 0.05 e or more.", "A Bader charge is not an oxidation state: in a salt it's usually smaller, and in an alloy it also counts how the atoms share the space.", "Our own script averages the atoms' charges, and gives any maximum of the density on a bond between two like atoms of a non-metal or metalloid to those atoms.", "The values leave out spin–orbit coupling.", "The remaining notes are on the crystal's structure and ground state.", "r²SCAN puts the magnetic metals Cr, Fe and Co too low in energy beside many of their compounds, so one that has been made can seem unstable, most of all where that element is among its competing phases."], "caution": "The crystal's structure or ground state is in some doubt; see the notes after the results.", "structure": {"cell": {"a": 8.437, "b": 4.217, "c": 12.649, "beta": 109.44}, "sites": [["Zr", "1a", 0, 0, 0], ["Zr", "1a", 0.2504, 0, 0.5011], ["Zr", "1a", 0.501, 0, 0.0018], ["Zr", "1b", 0.3755, 0.5, 0.2513], ["Ti", "1a", 0.7531, 0, 0.5036], ["Ti", "1b", 0.1244, 0.5, 0.75], ["Ti", "1b", 0.6268, 0.5, 0.7515], ["Ti", "1b", 0.8774, 0.5, 0.2538], ["Co", "1a", 0.06, 0, 0.6284], ["Co", "1a", 0.3136, 0, 0.1259], ["Co", "1a", 0.569, 0, 0.628], ["Co", "1a", 0.8143, 0, 0.1306], ["Co", "1b", 0.1811, 0.5, 0.3751], ["Co", "1b", 0.4369, 0.5, 0.8709], ["Co", "1b", 0.695, 0.5, 0.3806], ["Co", "1b", 0.9343, 0.5, 0.8706], ["Sb", "1a", 0.12, 0, 0.2513], ["Sb", "1a", 0.3756, 0, 0.75], ["Sb", "1a", 0.6344, 0, 0.2569], ["Sb", "1a", 0.8742, 0, 0.7485], ["Sb", "1b", 0.2483, 0.5, 0.9961], ["Sb", "1b", 0.5089, 0.5, 0.505], ["Sb", "1b", 0.7507, 0.5, 0.0016], ["Sb", "1b", 0.9969, 0.5, 0.5039]], "relaxed_in": "r²SCAN", "starting_structure": "a calculated one from the Open Quantum Materials Database"}, "values": {"mean_charges_e": {"Zr": 1.51, "Ti": 1.38, "Co": -0.92, "Sb": -0.52}, "charges_of_unlike_sites_e": {"Sb1": -0.53, "Sb2": -0.5, "Sb3": -0.53, "Sb4": -0.43, "Sb5": -0.59, "Sb6": -0.55, "Sb7": -0.58, "Sb8": -0.48}, "mean_basin_volumes_Å3": {"Zr": 14.3, "Ti": 11.1, "Co": 15.6, "Sb": 24.8}}, "ground_state": {"method": "r²SCAN", "program": "our DFT code", "energy_above_hull_meV_per_atom": 14, "magnetic_order": "none"}, "notes_on_the_results": {"notes": ["The remaining notes are on the crystal's structure and ground state.", "Without spin–orbit coupling, a narrow gap in r²SCAN of a compound of Sb, Te, Hg or Tl can be too wide as well as too narrow."]}, "run_times": {"this_property": ["Our DFT code, r²SCAN single point with Bader charges (24 atoms, 100 k-points): 91 s on 16 vCPUs (AMD EPYC)."]}}